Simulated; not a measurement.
{"formula": "Zr5Au3", "space_group": "P6_3/mcm", "property": "relaxed structure and formation energy", "method": {"name": "r²SCAN", "program": "our DFT code", "known_error": "On alloys and other crystals with few anions or none in our tests, it missed measured formation enthalpies by 0.05 eV per atom and volumes by 1.5% on average. Its competing phases and elements may have used any of our builds. Put on one zero, their energies agreed within 0.13 meV per atom in nine of ten, but about one magnetic run in fifty ended in another state."}, "notes": ["A learned potential took the relaxation's first steps, and DFT finished it. No distortion of lower symmetry was looked for, except any that an order of spins or orbitals brings, so the crystal may be unstable against one.", "The values with spin–orbit coupling rest on a further run, with no atom moved and the spins started along c. All the others leave it out. In our tests on six compounds, our DFT code and VASP differed by 0.01 eV per atom on average in the coupling's effect on the formation energy.", "The hull is built from a list of measured and predicted phases of these elements, in the same method. Most of those were relaxed by a learned potential and then loosely by DFT, which in a few left the potential's cell as it was.", "In our tests the cohesive energies of 22 transition metals missed by 0.4 eV per atom on average, and a compound carries its elements' errors in proportion.", "The states at the Fermi level are averaged over about 0.1 eV.", "A label such as Zr1 counts that element's sites, in the structure's order.", "The formation energy is relative to ω-Zr (lower in r²SCAN than its usual form) and fcc Au."], "caution": "Some of these results are doubtful; see the notes after them.", "values": {"formation_energy_eV_per_atom": -0.461, "energy_above_hull_meV_per_atom": 27, "cohesive_energy_eV_per_atom": 5.3, "band_gap_eV": 0.0, "states_at_fermi_level_per_eV_per_atom": 0.85, "unenhanced_sommerfeld_coefficient_mJ_per_K2_per_mol_of_atoms": 2.0, "density_g_per_cm3": 10.44, "volume_Å3_per_atom": 20.82, "magnetic_order": "ferromagnetic", "kind_of_order_is_decided_in_this_method": false, "net_moment_μB_per_formula_unit": 1.66, "formation_energy_with_spin_orbit_eV_per_atom": -0.509, "band_gap_with_spin_orbit_eV": 0.0, "states_at_fermi_level_with_spin_orbit_per_eV_per_atom": 0.83, "dimensions_of_bonding": 3, "is_polar": false, "nearest_neighbours_Å": {"Zr–Zr": 2.67, "Zr–Au": 2.92}, "neighbours": {"Zr1": "8 Zr (2 at 2.67 and 6 at 3.54 Å) and 6 Au at 2.92 Å", "Zr2": "5 Au (2 at 2.94, 2 at 2.97 and 1 at 3.04 Å) and 10 Zr (4 at 3.38, 4 at 3.54 and 2 at 3.58 Å)", "Au": "9 Zr at 2.92 to 3.04 Å and 2 Au at 3.19 Å"}, "lowest_mixture_of_other_formulas": [{"formula": "Zr2Au", "space_group": "I4/mmm", "share_of_atoms": 0.75, "formation_energy_eV_per_atom": -0.452, "structure_is_from": "the Materials Project"}, {"formula": "ZrAu", "space_group": "P4/nmm", "share_of_atoms": 0.25, "formation_energy_eV_per_atom": -0.599, "structure_is_by_analogy": true}], "energy_above_that_mixture_meV_per_atom": 27}, "structure": {"cell": {"a": 8.481, "c": 5.348}, "sites": [["Zr", "4d", "1/3", "2/3", 0], ["Zr", "6g", 0.2439, 0, 0.25], ["Au", "6g", 0.6028, 0, 0.25]], "relaxed_in": "r²SCAN", "before_relaxation": {"source": "a calculated one from the Alexandria database", "space_group": "P6_3/mcm", "cell": {"a": 8.54, "c": 5.348}, "sites": [["Zr", "4d", "1/3", "2/3", 0], ["Zr", "6g", 0.2431, 0, 0.25], ["Au", "6g", 0.6051, 0, 0.25]]}}, "notes_on_the_results": {"notes": ["Another structure of this formula, one from Alexandria in space group P4/mmm, lies 3 meV per atom below the crystal, which counts as a tie, and has nearly the same volume.", "The magnetic order is undecided, since the lowest states are too close to rank with confidence. DFT often gives a metal weak moments that the real one lacks, so this one's may not be real."]}, "run_times": {"relaxation_and_ground_state": ["The learned potential PET-MAD, first guess at the structure, which DFT may not use (16 atoms): 9 s on 4 vCPUs (AMD EPYC).", "Our DFT code, r²SCAN single point, 3 runs (16 atoms): from 21 s (175 k-points, light settings) to 33 s (45 k-points, spin-polarised) on 4 vCPUs (Intel Xeon), summing to 82 s.", "Our DFT code, r²SCAN single point, 15 runs (spin-polarised): from 17 s (16 atoms, 175 k-points, light settings) to 3.2 min (32 atoms, 162 k-points) on 16 vCPUs, summing to 16 min.", "Our DFT code, r²SCAN relaxation, 5 runs: from 16 s (16 atoms, 175 k-points, 5 steps) to 3.3 min (32 atoms, 162 k-points, spin-polarised, 5 steps) on 16 vCPUs (Intel Xeon), summing to 9.2 min.", "Our DFT code, r²SCAN single point with band energies (16 atoms, 324 k-points, bands at 78 k-points, spin-polarised): 32 s on 16 vCPUs (Intel Xeon).", "Our DFT code, r²SCAN single point with density of states (16 atoms, 96 k-points, 768-point k-mesh for the density of states, spin-polarised): 36 s on 16 vCPUs (Intel Xeon).", "Our DFT code, r²SCAN+SOC single point with density of states (16 atoms, 96 k-points, 768-point k-mesh for the density of states): 71 s on 16 vCPUs (Intel Xeon).", "Together these used 7.4 vCPU-hours."]}}